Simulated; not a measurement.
{"formula": "Na6CrP4", "space_group": "P6_3mc", "property": "Bader charges", "method": {"name": "r²SCAN, with Bader's analysis of the density", "program": "our DFT code", "known_error": "In our tests on over 100 crystals, our DFT code's and VASP's mean charges of an element differed by 0.01 e in the median, and by about 0.3 e at most, in perchlorates, where our DFT code's match a calculation with all the electrons."}, "notes": ["A Bader charge is not an oxidation state: in a salt it's usually smaller, and in an alloy it also counts how the atoms share the space.", "Our own script averages the atoms' charges, and gives any maximum of the density on a bond between two like atoms of a non-metal or metalloid to those atoms.", "The remaining notes are on the crystal's structure and ground state.", "r²SCAN puts the magnetic metals Cr, Fe and Co too low in energy beside many of their compounds, so one that has been made can seem unstable, most of all where that element is among its competing phases."], "structure": {"cell": {"a": 8.973, "c": 7.037}, "sites": [["Na", "6c", 0.1465, 0.8535, 0], ["Na", "6c", 0.4699, 0.5301, 0.3177], ["Cr", "2b", "1/3", "2/3", 0.707], ["P", "2b", "1/3", "2/3", 0.018], ["P", "6c", 0.1988, 0.8012, 0.6081]], "relaxed_in": "r²SCAN", "starting_structure": "a calculated one from the Alexandria database"}, "values": {"mean_charges_e": {"Na": 0.82, "Cr": 0.91, "P": -1.46}, "mean_basin_volumes_Å3": {"Na": 10.2, "Cr": 11.6, "P": 42.6}}, "ground_state": {"method": "r²SCAN", "program": "our DFT code", "energy_above_hull_meV_per_atom": 49, "magnetic_order": "none"}, "notes_on_the_results": {"notes": ["The remaining notes are on the crystal's structure and ground state.", "At its size, the gap in r²SCAN is typically 20 to 40% too narrow, by our tests, and can be under half the real one."]}, "run_times": {"this_property": ["Our DFT code, r²SCAN single point with Bader charges (22 atoms, 150 k-points): 1.8 min on 4 vCPUs (Intel Xeon)."]}}